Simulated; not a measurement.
{"formula": "Co2Ni2Rh", "space_group": "C2/m", "property": "magnetocrystalline anisotropy and orbital moments", "method": {"name": "r²SCAN with spin–orbit coupling, in the projected form, by second variation, summed by tetrahedra, without the spins' canting", "program": "dft", "known_error": "On 20 ferromagnetic metals in our tests, given their measured structures and orders, it had the measured easy direction for 16 and the anisotropy constant within a factor of two for 10, but another order can reverse its sign. r²SCAN has no unique form for spins that can tilt. On 60 random magnets with small cells, in the DFT code but with smearing, older PAW data and coarser k-meshes, the spin–orbit part in its multicollinear form, which we trust less, differed from the projected form's by a median of 21%, and had the other sign for 6."}, "notes": ["The anisotropy field is 2K/M, the magnetic hardness is √(K/μ₀M²), and the bound on the energy product is for a coercivity as large as that field.", "The anisotropy is for 0 K, and includes the dipolar energy. We haven't tested the orbital moments against measurements.", "The remaining notes are on the crystal's structure and ground state.", "r²SCAN puts the magnetic metals Cr, Fe and Co too low in energy beside many of their compounds, so one that has been made can seem unstable, most of all where that element is among its competing phases.", "r²SCAN can give a metal moments that are too large, or that the real one lacks, and can choose the wrong order."], "caution": "The crystal's structure or ground state is in some doubt; see the notes after the results.", "structure": {"cell": {"a": 7.959, "b": 3.607, "c": 5.615, "beta": 134.92}, "sites": [["Co", "4i", 0.4021, 0, 0.2077], ["Ni", "4i", 0.197, 0, 0.6005], ["Rh", "2a", 0, 0, 0]], "relaxed_in": "r²SCAN", "starting_structure": "a calculated one from the Alexandria database"}, "values": {"anisotropy_constant_MJ_per_m3": 0.34, "anisotropy_energy_meV_per_magnetic_atom": 0.031, "easy_axis": "b", "hard_axis": "[0.06 0 1]", "direction_is_clear_of_the_k_point_error": true, "anisotropy_field_T": 0.67, "magnetic_hardness_parameter": 0.51, "bound_on_the_energy_product_kJ_per_m3": 327, "spin_magnetisation_T": 1.28, "orbital_moments_μB": {"spins along b": {"Co": 0.087, "Ni": 0.052, "Rh": 0.059}, "spins along [1 0 0.94]": {"Co": 0.087, "Ni": 0.051, "Rh": 0.056}}}, "ground_state": {"method": "r²SCAN", "program": "dft", "energy_above_hull_meV_per_atom": 28, "magnetic_order": "ferromagnetic"}, "notes_on_the_results": {"notes": ["Spin–orbit coupling is added to the collinear state by second variation. In r²SCAN the spin moments within atomic spheres are Co 2.09, Ni 0.84, Rh 0.85 μB. The magnetic atoms are taken to be those of Co and Ni.", "The easiest direction is b. Spins along [1 0 0.94] cost 0.0306 meV per magnetic atom more, and along [0.06 0 1], the hardest, 0.0459. The barrier between the first two is K = 0.343 MJ/m³, to within about 0.036 from the k-points and how they are summed.", "In meV per magnetic atom, the energy along [1 0 0.94] less that along b is made of +0.0254 from spin–orbit coupling in second variation with smearing, +0.0042 from removing the smearing and +0.0009 from the dipolar fields between the atoms (without a sample's shape). Half the change in each element's spin–orbit energy is Co −0.0137, Ni +0.0262, Rh +0.0121. That splits what two elements cause together equally between them, and would add up to the first part if second order were exact.", "Orbital moments are means over a site's atoms, projected on orthogonalised (Löwdin) atomic orbitals, in second variation, and positive where parallel to the atom's spin.", "The dipolar part is summed over the spin density of the run without spin–orbit coupling. It leaves out each atom's field on itself, taking an atom to be all the points that lie nearest to it.", "In its projected form, r²SCAN sees the spin density only along the direction that is being tested, so a tilt of the spins away from that direction has no exchange field. Symmetry lets the spins cant when they lie along some of these directions. The projected form leaves out the energy of that canting, which can exceed the whole anisotropy, and reverse its sign.", "The finest k-mesh has 6,400 points. The directions' energies are summed on it by tetrahedra, which have no smearing but converge more slowly with the k-mesh. The density, the spin and orbital moments and the elements' shares have a Gaussian smearing of 0.1 eV. The PAW data and the cutoff, of 561 eV, are the defaults of the DFT code.", "The remaining notes are on the crystal's structure and ground state.", "The ground state leaves out spin–orbit coupling, which is strong on Rh, and can change or remove the moments, and with them the order and any gap."]}, "run_times": {"this_property": ["r²SCAN single point (5 atoms, 800 k-points, spin-polarised): 28 s on 4 vCPUs (Intel Xeon).", "NumPy and SciPy, dipolar sum over the spin density: 2 s on 4 vCPUs (Intel Xeon).", "r²SCAN single point with force-theorem magnetic anisotropy, continued from the converged state (5 atoms, 800 k-points, 6,400-point k-mesh for the non-self-consistent bands, spin-polarised): 4.8 min on 4 vCPUs (Intel Xeon).", "Together these used 21 vCPU-minutes."]}}